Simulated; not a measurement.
{"formula": "NbVMoFe", "space_group": "F-43m", "property": "plasma frequency and Fermi velocity", "method": {"name": "r²SCAN", "program": "The DFT code and BoltzTraP2 26.3.1", "known_error": "In our tests on 28 metals, its plasma frequencies missed the measured ones by 13% in the median and were mostly too high, most of all in the magnets Fe and FeSn, at 1.7 and 2.6 times the measured."}, "notes": ["BoltzTraP2 interpolated the bands from 120 irreducible k-points. The sums over the Fermi surface are at 300 K, without spin–orbit coupling. The plasma frequency is Drude's, unscreened. All electrons are taken to have one mean free path λ, which isn't calculated. Correlations that make electrons heavier are left out.", "These are the figures of the magnetic order that is given, and can change much with that order.", "The remaining notes are on the crystal's structure and ground state.", "r²SCAN puts the magnetic metals Cr, Fe and Co too low in energy beside many of their compounds, so one that has been made can seem unstable, most of all where that element is among its competing phases.", "r²SCAN can give a metal moments that are too large, or that the real one lacks, and can choose the wrong order."], "values": {"plasma_frequency_eV": 5.03, "rms_fermi_velocity_1e5_m_per_s": 5.04, "resistivity_times_mean_free_path_1e-16_ohm_m2": 10.4, "spin_polarisation_of_current_percent": -9}, "structure": {"cell": {"a": 6.177}, "sites": [["Nb", "4a", 0, 0, 0], ["V", "4b", 0.5, 0.5, 0.5], ["Mo", "4c", 0.25, 0.25, 0.25], ["Fe", "4d", 0.75, 0.75, 0.75]], "relaxed_in": "r²SCAN", "starting_structure": "a calculated one from the Alexandria database"}, "ground_state": {"method": "r²SCAN", "program": "dft", "energy_above_hull_meV_per_atom": 118, "magnetic_order": "ferrimagnetic"}, "notes_on_the_results": {"notes": ["The mean plasma frequency is 3.40 eV for the majority spin and 3.71 eV for the minority spin, which add in squares. In these sums the two spins have 0.32 and 0.24 states per eV and atom, with root-mean-square velocities of 4.54 and 5.63 × 10⁵ m/s. With one relaxation time, the current's spin polarisation is 9%, in favour of the minority spin."]}, "run_times": {"this_property": ["r²SCAN single point with band energies, 3 runs (4 atoms, 15×15×15 k-mesh, spin-polarised): from 18 s (bands at 56 k-points) to 28 s (bands at 320 k-points) on 4 vCPUs (AMD EPYC), summing to 66 s.", "BoltzTraP2, band interpolation and Boltzmann transport, 2 runs (4 atoms, 8 bands): 12 s (120 irreducible k-points) and 13 s (56 irreducible k-points) on 4 vCPUs (AMD EPYC).", "Together these used 6.1 vCPU-minutes."]}}